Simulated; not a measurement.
{"formula": "BiIn2AlS6", "space_group": "C2/c", "property": "effective masses", "method": {"name": "r²SCAN+rVV10 without spin–orbit coupling or phonons, as the bare bands' conductivity masses, averaged over each edge's carriers at 300 K", "program": "The DFT code and BoltzTraP2 26.3.1", "known_error": "Without spin–orbit coupling, masses in compounds of Tl, Pb, Bi, Po or At can be far off, and in our tests on two lead chalcogenides were about four times the measured ones or more."}, "notes": ["A carrier's mass is the harmonic mean over directions.", "The distance to the next band is the least at one k-point, among the states within 0.1 eV of the edge.", "Spin–orbit coupling on its heavy atoms can change the masses markedly.", "Coordinates of k are in the reciprocal axes of the conventional cell.", "The remaining notes are on the crystal's structure and ground state.", "Without spin–orbit coupling, the gap in r²SCAN+rVV10 of a compound of Pb, Bi or Po can be far wider than the real one, as it is in PbTe and Bi₂Te₃.", "With spin–orbit coupling a gap in r²SCAN+rVV10 is usually too narrow, so it needn't be nearer the real one than the gap without."], "values": {"electron_mass_mₑ": 0.53, "electron_masses_by_direction_mₑ": {"at 5° from c": 0.38, "along b": 0.4, "at 5° from the normal to the bc plane": 2.0}, "electron_density_of_states_mass_mₑ": 0.7, "effective_density_of_conduction_states_at_300_K_per_cm3": 1.5e+19, "conduction_bottom_at": "Γ", "distance_to_the_next_conduction_band_eV": 0.71, "hole_mass_mₑ": 1.2, "hole_masses_by_direction_mₑ": {"at 7° from a": 0.82, "at 7° from the normal to the ab plane": 1.5, "along b": 2.0}, "hole_density_of_states_mass_mₑ": 1.9, "effective_density_of_valence_states_at_300_K_per_cm3": 6.7e+19, "valence_top_at": "near k = (1, 0, −0.4)", "distance_to_the_next_valence_band_eV": 0.0}, "structure": {"cell": {"a": 11.967, "b": 13.047, "c": 6.923, "beta": 112.37}, "sites": [["Bi", "4e", 0, 0.0997, 0.25], ["In", "8f", 0.1203, 0.4139, 0.1543], ["Al", "4e", 0, 0.8246, 0.25], ["S", "8f", 0.1269, 0.2312, 0.0651], ["S", "8f", 0.1204, 0.4116, 0.5161], ["S", "8f", 0.1297, 0.0676, 0.6777]], "relaxed_in": "r²SCAN+rVV10", "starting_structure": "a calculated one from the Alexandria database"}, "ground_state": {"method": "r²SCAN+rVV10", "program": "dft", "energy_above_hull_meV_per_atom": 86, "magnetic_order": "none"}, "run_times": {"this_property": ["r²SCAN+rVV10 single point with band energies, 6 runs (20 atoms, 24 k-points): from 12 s (bands at 39 k-points) to 34 s (bands at 320 k-points) on 16 vCPUs (AMD EPYC), summing to 2.5 min.", "r²SCAN+rVV10 single point with band energies (20 atoms, 24 k-points, bands at 1 k-point): 16 s on 4 vCPUs (AMD EPYC).", "BoltzTraP2, band interpolation and Boltzmann transport (20 atoms, 4 bands, 602 irreducible k-points): 16 s on 4 vCPUs (AMD EPYC).", "Together these used 43 vCPU-minutes."]}}